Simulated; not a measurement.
{"formula": "LaAgAl", "space_group": "Imm2", "property": "plasma frequency and Fermi velocity", "method": {"name": "r²SCAN", "program": "The DFT code and BoltzTraP2 26.3.1", "known_error": "In our tests on 28 metals, its plasma frequencies missed the measured ones by 13% in the median and were mostly too high, most of all in the magnets Fe and FeSn, at 1.7 and 2.6 times the measured."}, "notes": ["BoltzTraP2 interpolated the bands from 662 irreducible k-points. The sums over the Fermi surface are at 300 K, without spin–orbit coupling. The plasma frequency is Drude's, unscreened. All electrons are taken to have one mean free path λ, which isn't calculated. Correlations that make electrons heavier are left out."], "caution": "The crystal's structure or ground state is in some doubt; see the notes after the results.", "structure": {"cell": {"a": 4.761, "b": 7.585, "c": 8.046}, "sites": [["La", "2a", 0, 0, 0], ["La", "2b", 0, 0.5, 0.0699], ["Ag", "4d", 0, 0.2143, 0.371], ["Al", "4d", 0, 0.3134, 0.7029]], "relaxed_in": "r²SCAN", "starting_structure": "a calculated one, made by putting other elements into a structure from the Materials Project or the Crystallography Open Database and relaxing it with the learned potential PET-OMat"}, "values": {"plasma_frequency_eV": 2.62, "rms_fermi_velocity_1e5_m_per_s": 3.51, "resistivity_times_mean_free_path_1e-16_ohm_m2": 27.5, "lowest_plasma_frequency_eV": 2.41, "highest_plasma_frequency_eV": 2.89, "resistivity_times_mean_free_path_along_best_axis_1e-16_ohm_m2": 24.5, "resistivity_times_mean_free_path_along_worst_axis_1e-16_ohm_m2": 33.8}, "ground_state": {"method": "r²SCAN", "program": "dft", "energy_above_hull_meV_per_atom": 0, "magnetic_order": "none"}, "notes_on_the_results": {"notes": ["The plasma frequency is 2.89 eV along a, 2.53 along b and 2.41 along c, with a root mean square of 2.62. On their own k-mesh, these sums have 0.52 states per eV and atom at the Fermi level.", "The resistivity times λ is 24.5 × 10⁻¹⁶ Ω m² along a, 25.8 along b and 33.8 along c, with a harmonic mean of 27.5.", "The remaining notes are on the crystal's structure and ground state.", "Learned potentials relaxed some other structures of this formula and put them higher, and DFT didn't calculate them, so one may still be lower."]}, "run_times": {"this_property": ["r²SCAN single point with band energies (6 atoms, 320 k-points, bands at 98 k-points): 23 s on 4 vCPUs (AMD EPYC).", "r²SCAN single point with band energies, 4 runs (6 atoms, 320 k-points): from 13 s (bands at 320 k-points) to 19 s (bands at 662 k-points) on 16 vCPUs (AMD EPYC), summing to 60 s.", "BoltzTraP2, band interpolation and Boltzmann transport, 3 runs (6 atoms, 5 bands): from 3 s (98 irreducible k-points) to 5 s (662 irreducible k-points) on 4 vCPUs (Intel Xeon), summing to 11 s.", "Together these used 18 vCPU-minutes."]}}